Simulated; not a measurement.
{"formula": "Cs3Cu2I5", "space_group": "Pnma", "property": "the gap and the moments in a hybrid functional", "method": {"name": "a hybrid functional, starting from the crystal as relaxed in r²SCAN+rVV10", "program": "dft", "settings": {"hybrid": "r2SCANh"}, "run_in": "r²SCANh", "as_run": ["The DFT code calculated the crystal as relaxed in r²SCAN+rVV10, with no atom moved, in r²SCANh, which has 10% exact exchange at every range, with the rest of exchange and correlation from r²SCAN."], "in_general": "Bands and any moments are made self-consistent in the hybrid from the ground state's magnetic order, with atoms held and without spin–orbit coupling. The less a crystal screens, the more exact exchange it needs. In our tests against 125 nonmagnetic solids' measured gaps, HSE06 was mostly nearer where PBE0 gave under 5 eV, which averaged 0.5 too wide. PBE0 was nearer above. Beyond 6.5 eV both fell short. The DFT code gives the levels and the moments, and our own scripts find the band edges among them.", "caveats": ["Spin–orbit coupling, which is left out, may narrow this gap. In our tests on 207 iodides, pooled over methods from PBE and r²SCAN to hybrids and G₀W₀, it took 0.2 eV off the gap in the median, and up to 0.5."]}, "notes": ["The DFT code calculated the crystal as relaxed in r²SCAN+rVV10, with no atom moved, in r²SCANh, which has 10% exact exchange at every range, with the rest of exchange and correlation from r²SCAN."], "values": {"band_gap_by_r²SCANh_in_eV": 3.77}, "structure": {"cell": {"a": 10.089, "b": 11.576, "c": 14.145}, "sites": [["Cs", "4c", 0.0887, 0.25, 0.0505], ["Cs", "8d", 0.0521, 0.5107, 0.3224], ["Cu", "4c", 0.2118, 0.25, 0.4548], ["Cu", "4c", 0.2409, 0.25, 0.6268], ["I", "4c", 0.1593, 0.25, 0.7938], ["I", "4c", 0.2957, 0.25, 0.2841], ["I", "4c", 0.4615, 0.25, 0.0116], ["I", "8d", 0.1938, 0.5589, 0.0497]], "relaxed_in": "r²SCAN+rVV10", "starting_structure": "a measured one from the Crystallography Open Database"}, "notes_on_the_results": {"notes": ["Band gap (r²SCANh): 3.77 eV, direct, at Γ. Spin–orbit coupling, which is left out, may narrow this gap. In our tests on 207 iodides, pooled over methods from PBE and r²SCAN to hybrids and G₀W₀, it took 0.2 eV off the gap in the median, and up to 0.5. r²SCAN+rVV10's own gap is 2.95 eV, and direct."]}, "run_times": {"this_calculation": ["r²SCANh single point (40 atoms, 4 k-points): 51 s on 32 vCPUs (AMD EPYC)."]}}